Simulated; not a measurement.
{"formula": "CsRbKBi", "space_group": "F-43m", "property": "refractive index and optical absorption", "method": {"name": "r²SCAN with spin–orbit coupling, by independent particles, with the shift that would give HSE06's gap without the coupling, and without excitons, local fields or phonons", "program": "dft", "known_error": "In our tests it missed 15 measured gaps of compounds of Tl, Pb or Bi by 0.4 eV on average, mostly too low, and eight refractive indices were 4% too high."}, "notes": ["Each transition is smeared by 0.1 eV, which limits how well an onset is placed.", "The remaining notes are on the crystal's structure and ground state.", "The ground state's two gaps alone don't show whether spin–orbit coupling has inverted the bands.", "Without spin–orbit coupling, the gap in r²SCAN+rVV10 of a compound of Pb, Bi or Po can be far wider than the real one, as it is in PbTe and Bi₂Te₃.", "With spin–orbit coupling a gap in r²SCAN+rVV10 is usually too narrow, unless the bands are inverted, so it needn't be nearer the real one than the gap without."], "caution": "Some of these results are doubtful; see the notes after them.", "values": {"refractive_index_at_long_wavelengths": 2.88, "electronic_permittivity": 8.32, "refractive_index_at_589_nm": 3.34, "abbe_number": null, "onset_of_direct_absorption_at_1_per_μm_eV": 0.73, "onset_above_band_gap_eV": 0.09, "onset_of_direct_absorption_at_10_per_μm_eV": 1.55, "direct_absorption_at_589_nm_per_μm": 26, "efficiency_of_an_ideal_solar_cell_0.5_μm_thick_by_direct_absorption_percent": 19.2}, "structure": {"cell": {"a": 8.823}, "sites": [["Cs", "4a", 0, 0, 0], ["Rb", "4c", 0.25, 0.25, 0.25], ["K", "4d", 0.75, 0.75, 0.75], ["Bi", "4b", 0.5, 0.5, 0.5]], "relaxed_in": "r²SCAN+rVV10", "starting_structure": "a calculated one from the Open Quantum Materials Database"}, "ground_state": {"method": "r²SCAN+rVV10", "program": "dft", "energy_above_hull_meV_per_atom": 1, "magnetic_order": "none"}, "notes_on_the_results": {"notes": ["Every transition is moved down by 0.03 eV, which without the coupling would make the least direct gap 1.05 eV, as in HSE06. The coupling narrows r²SCAN's least direct gap by 0.41 eV, to 0.66 eV, which the shift makes 0.64 eV. The band gap is taken as 0.64 eV too, since the change in r²SCAN's would leave the one in HSE06 at 0.65 eV, above that direct gap.", "Up to 8 eV, the mean ε₂, smoothed by 0.1 eV, has a peak of 11 at 2.8 eV.", "Light of 589 nm lies above the direct gap, so the index there is the real part of a complex one, which we haven't tested and which can change fast with the wavelength. The index doesn't rise from 656 nm to 486, where it is 3.34 and 2.95, so it has no Abbe number.", "Sunlight (AM1.5G) offers 61.2 mA/cm² above the band gap of 0.64 eV, of which a film 500 nm thick on a mirror, with no reflection at its front, absorbs 57.5. With only the radiative loss of a perfect absorber with that gap, a film's efficiency would be 19.2%.", "Without the coupling, by the same functional and shift, absorption would reach 1 per μm at 1.10 eV, which is 0.05 eV above its band gap of 1.05 eV; at 589 nm the absorption would be 20 per μm and the index 3.37; a film's efficiency would be 30.0%."]}, "run_times": {"this_property": ["r²SCAN single point, 2 runs (4 atoms): 7 s (4×4×4 k-mesh) and 8 s (6×6×6 k-mesh) on 4 vCPUs (Intel Xeon).", "r²SCAN single point with band energies, 6 runs (4 atoms, 4×4×4 k-mesh): from 6 s (bands at 12 k-points) to 14 s (bands at 6 k-points) on 4 vCPUs (Intel Xeon), summing to 52 s.", "HSE06 single point with band energies (4 atoms, 5×5×5 k-mesh, bands at 3 k-points): 26 s on 16 vCPUs (Intel Xeon).", "r²SCAN+SOC single point with band energies (4 atoms, 4×4×4 k-mesh, with a search for the band edges over many further k-points): 5 s on 16 vCPUs (Intel Xeon).", "r²SCAN+SOC single point with independent-particle optics (4 atoms, 6×6×6 k-mesh, 30×30×30 k-mesh for the optics, 100 bands): 2.4 min on 16 vCPUs (Intel Xeon).", "r²SCAN single point with independent-particle optics (4 atoms, 6×6×6 k-mesh, 30×30×30 k-mesh for the optics, 50 bands): 47 s on 16 vCPUs (Intel Xeon).", "r²SCAN single point with independent-particle optics (4 atoms, 5×5×5 k-mesh, 50 bands, k·p interpolation between the k-points): 22 s on 4 vCPUs (Intel Xeon).", "Together these used 65 vCPU-minutes."]}}